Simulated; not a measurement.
{"formula": "CaZn2TeO6", "space_group": "R3", "property": "piezoelectric response", "method": {"name": "r²SCAN, from the Berry phases and stresses of strained cells, the Born charges and the vibrations at Γ, at 0 K", "program": "dft", "known_error": "In our tests of r²SCAN on three crystals like wurtzite, d₃₃ was 2 to 20% from the measured one, and a soft crystal's coefficients, or those whose electrons' and atoms' parts largely cancel, can be much further off."}, "notes": ["The coefficients are the independent ones of one domain, in Voigt's notation, with x along a and y in the plane of a and b. e is for a held strain, and d for a free crystal. Both change sign in the inverted crystal.", "The values leave out spin–orbit coupling.", "The remaining notes are on the crystal's structure and ground state.", "The gap in r²SCAN is typically 20 to 30% too narrow, by our tests."], "values": {"largest_longitudinal_e_C_per_m2": 1.44, "largest_longitudinal_d_pC_per_N": 10.5, "largest_shear_d_pC_per_N": 18.0, "size_of_hydrostatic_d_pC_per_N": 10.1, "largest_longitudinal_g_mV_m_per_N": 80.3, "largest_thickness_coupling_k2_percent": 7.2, "largest_shear_thickness_coupling_k2_percent": 10.1, "largest_clamped_film_e31f_C_per_m2": 1.15, "largest_harvesting_figure_GPa": 12.1, "e_C_per_m2": {"e11": -0.55, "e14": -0.15, "e15": 0.4, "e22": -0.05, "e31": 1.46, "e33": 1.28}, "d_pC_per_N": {"d11": -6.6, "d14": -3.2, "d15": 12.2, "d22": -0.1, "d31": 3.2, "d33": 3.8}, "elastic_constants_GPa": {"C11": 240, "C12": 119, "C13": 84.7, "C33": 198, "C44": 53.4, "C14": -2.0, "C15": 19.3}}, "structure": {"cell": {"a": 5.33, "c": 14.398}, "sites": [["Ca", "3a", 0, 0, 0], ["Zn", "3a", 0, 0, 0.217], ["Zn", "3a", 0, 0, 0.7251], ["Te", "3a", 0, 0, 0.5113], ["O", "9b", 0.0284, 0.3514, 0.1081], ["O", "9b", 0.0636, 0.6894, 0.2626]], "relaxed_in": "r²SCAN", "starting_structure": "a calculated one from the Alexandria database"}, "ground_state": {"method": "r²SCAN", "program": "dft", "energy_above_hull_meV_per_atom": 67, "magnetic_order": "none"}, "notes_on_the_results": {"notes": ["The longitudinal e is largest in size along (x, y, z) = (−0.72, 0.00, 0.70), at +1.44 C/m². Of that, +0.06 comes from the electrons with the atoms held, and +1.38 from the atoms' shifts.", "A plate's most nearly longitudinal thickness vibration has a coupling k² of up to 7.2%, with the plate's normal along (x, y, z) = (0.42, 0.68, 0.60). Along it, the static permittivity with the cell held is 15.9, and the stiffness against stretching is 188 GPa. A shear thickness vibration's k² is up to 10.1%, with the normal along (x, y, z) = (0.00, 1.00, 0.04). Its motion is along (x, y, z) = (0.62, −0.03, 0.79), with an e of 0.66 C/m² in size and a stiffness at zero field of 37.3 GPa. The static permittivity along that normal is 11.6.", "In a film that its substrate holds in the plane, the transverse coefficient e₃₁,f, which is the charge on its faces for a stretch in the plane, is up to 1.15 C/m² in size, with the film's normal along (x, y, z) = (−0.46, 0.86, 0.22). With that normal, e₃₁,f is +1.15 C/m² for a stretch along (x, y, z) = (0.89, 0.44, 0.14), against +0.06 for one across that. Of the +1.15, +0.11 comes from the electrons with the atoms held, and +1.04 from the atoms' shifts. The harvesting figure e₃₁,f²/ε is up to 12.1 GPa, with the normal along (x, y, z) = (−0.46, 0.87, 0.14), where the film's relative permittivity is 12.3.", "In size, the largest longitudinal d is 10.5 pC/N, along (x, y, z) = (−0.89, 0.00, 0.46). The largest voltage coefficient g of a plate with electrodes on its faces, which is d over the free crystal's permittivity, both along its normal, is 80.3 mV m/N, along (x, y, z) = (−0.95, 0.00, 0.33). The largest shear coefficient of any cut is 18.0 pC/N in size, with the field along (x, y, z) = (0.00, 1.00, 0.04), and the shear in a plane that contains the field. The hydrostatic coefficient, which is the polarisation that an equal pressure on all sides gives, is 10.1 pC/N in size. For a field along the polar axis, in whichever sense gives the larger result, the least of the three principal strain coefficients is 3.2 pC/N, so the crystal swells in every direction."]}, "run_times": {"this_property": ["r²SCAN DFPT Γ-point phonons, permittivity and Born charges with their ground state (10 atoms, 5×5×5 k-mesh, further k-points of its own for the field's response): 47 s on 16 vCPUs (Intel Xeon).", "r²SCAN single point with Berry-phase polarisation, 5 runs (10 atoms, 5×5×5 k-mesh): 19 to 29 s each on 4 vCPUs (Intel Xeon), summing to 2.0 min.", "Together these used 20 vCPU-minutes."]}}